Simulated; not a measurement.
{"formula": "Ru4Si3", "space_group": "Pnma", "property": "surface energy and work function", "of": {"face": "(1 0 0)", "termination": "Ru (out of Ru2Si2), with RuSi (out of Ru3Si) at 0.84 Å, 2 Ru (out of Ru3Si) at 1.78 Å, Si at 2.00 Å, RuSi2 (out of Ru2Si2) at 2.62 Å and Si at 3.27 Å beneath it as cut"}, "method": {"name": "r²SCAN on a slab", "program": "dft", "known_error": "In our r²SCAN tests, work functions were 0.2 eV too low on average and up to 0.7 (37 faces of 16 crystals), and five elements' mean surface energies within 21% of measurement; compounds' are untested."}, "notes": ["The surface stress is rough: in our test on one face of a metal, it went from 0.8 to 1.9 N/m with the mesh and the thickness.", "The cut isn't flat, but goes round some atoms.", "The cut breaks 40.8 Ru–Si (2.41 to 2.95 Å) and 23.3 Ru–Ru (2.63 to 2.91 Å) bonds per nm², for the two new faces together.", "The slab is bare and stoichiometric. A learned potential (PET-OMat) chose its cut and starting positions, from which r²SCAN relaxed it. A reconstruction may have been missed, and no other thickness was tried."], "structure": {"cell": {"a": 5.177, "b": 4.008, "c": 17.13}, "sites": [["Ru", "4c", 0.0094, 0.25, 0.1067], ["Ru", "4c", 0.1733, 0.25, 0.5294], ["Ru", "4c", 0.3414, 0.25, 0.8361], ["Ru", "4c", 0.346, 0.25, 0.2358], ["Si", "4c", 0.0043, 0.25, 0.3965], ["Si", "4c", 0.1506, 0.25, 0.9664], ["Si", "4c", 0.377, 0.25, 0.69]], "relaxed_in": "r²SCAN", "starting_structure": "a calculated one from the Materials Project", "slab": {"atoms": 56, "thickness_A": 10.4, "surface_cell": {"a": 4.01, "b": 17.13, "gamma": 90.0}}}, "values": {"surface_energy_J_per_m2": 2.51, "work_function_eV": 4.55, "tensile_surface_stress_averaged_over_directions_N_per_m": 1.4, "outer_atoms_move_out_from_slab_middle_A": {"Ru": -0.45}}, "ground_state": {"method": "r²SCAN", "program": "dft", "energy_above_hull_meV_per_atom": 11, "magnetic_order": "none"}, "notes_on_the_results": {"notes": ["Another cut of this face gives 2.52 J/m²."]}, "run_times": {"this_property": ["The learned potential PET-OMat, first guess at the structure, which DFT may not use (28 atoms): 10 s on 4 vCPUs (AMD EPYC).", "The learned potential PET-OMat, screening and relaxations of candidate slabs, 4 runs: from 80 s (at most 112 atoms, 1 face) to 4.2 min (at most 112 atoms, 12 faces) on 16 vCPUs (AMD EPYC), summing to 8.4 min.", "r²SCAN relaxation in a fixed cell, 4 runs (cell with vacuum): from 25 s (28 atoms, 63 k-points, 6 steps) to 4.9 min (140 atoms, 14 k-points, 7 steps) on 16 vCPUs (AMD EPYC), summing to 11 min.", "r²SCAN single point, 7 runs: from 37 s (28 atoms, 154 k-points, cell with vacuum) to 3.5 min (140 atoms, 22 k-points, cell with vacuum) on 16 vCPUs (AMD EPYC), summing to 10 min.", "Together these used 8.0 vCPU-hours.", "These runs were for 4 cuts of its faces together."]}}